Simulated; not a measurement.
{"formula": "In2Si2O7", "space_group": "Fd-3m", "property": "electric field gradients and quadrupole couplings", "method": {"name": "r²SCAN", "program": "dft", "known_error": "In our tests on 74 crystals, 83 quadrupole couplings of various elements lay typically 10% from the measured ones, and within 25% four times in five, though small ones can be far off."}, "notes": ["The gradients are for atoms at rest. Vzz is the tensor's principal value of largest size. A coupling is the size of eQVzz/h, for the isotope's tabulated quadrupole moment Q (Stone, IAEA, INDC(NDS)-0833, 2021). A site's number counts its element's sites in the structure's order.", "Spin–orbit coupling is left out, which can move the gradients at and beside In. In our tests it moved some heavy elements' by next to nothing, and Bi's in Bi₂Se₃ by over half.", "The remaining notes are on the crystal's structure and ground state.", "A real form can lie above another if it is made at high pressure or temperature. DFT can also misrank two forms, as r²SCAN puts rutile above anatase, and hcp Co above bcc.", "The gap in r²SCAN is typically 20 to 30% too narrow, by our tests."], "caution": "Some of these results are doubtful; see the notes after them.", "structure": {"origin_choice": 2, "cell": {"a": 9.432}, "sites": [["In", "16c", 0, 0, 0], ["Si", "16d", 0.5, 0.5, 0.5], ["O", "8a", 0.125, 0.125, 0.125], ["O", "48f", 0.4289, 0.125, 0.125]], "relaxed_in": "r²SCAN", "starting_structure": "a measured one from the Crystallography Open Database"}, "values": {"sites": {"In": {"Vzz_1e21_V_per_m2": -14.3, "asymmetry": 0.0, "Vzz_axis": "along ⟨111⟩ (towards a neighbouring O)", "isotope": "115In", "quadrupole_coupling_size_MHz": 268, "highest_NQR_line_MHz": 44.6}, "Si": {"Vzz_1e21_V_per_m2": -0.056, "asymmetry": 0.0}, "O1": {"Vzz_1e21_V_per_m2": 0.0}, "O2": {"Vzz_1e21_V_per_m2": 5.37, "asymmetry": 0.94, "isotope": "17O", "quadrupole_coupling_size_MHz": 3.32, "highest_NQR_line_MHz": 0.888}}}, "ground_state": {"method": "r²SCAN", "program": "dft", "energy_above_hull_meV_per_atom": 113, "magnetic_order": "none"}, "notes_on_the_results": {"notes": ["By Löwdin's projections, In's p orbital along the axis of Vzz holds 0.38 electrons, and the two across it 0.38 each on average. These counts move charge from anions to cations, so they compare only between sites with like neighbours, and to about 0.03 electron. So small an imbalance says little about the gradient.", "Where the asymmetry is near 1, Vzz's sign and axis say little.", "The remaining notes are on the crystal's structure and ground state.", "The crystal lies 113 meV per atom above another structure of this formula, a measured one (COD 8101227) in space group C2/m."]}, "run_times": {"this_property": ["r²SCAN single point with electric field gradients (22 atoms, 6×6×6 k-mesh): 12 s on 4 vCPUs (Intel Xeon).", "r²SCAN single point (22 atoms, 6×6×6 k-mesh): 34 s on 4 vCPUs (Intel Xeon).", "Together these used 3.1 vCPU-minutes."]}}